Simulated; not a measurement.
{"formula": "Y2TiSnO7", "space_group": "Imma", "property": "lattice thermal conductivity", "of": {"temperature_K": 300}, "method": {"name": "harmonic phonons by finite displacements in r²SCAN", "program": "Our DFT code for the forces and phonopy 4.13 for the interpolation, with our own scripts for the force constants and sums", "known_error": "In our tests of r²SCAN, 11 of 136 crystals with a measured structure had an imaginary mode, and in 7 crystals whose lowest mode was at 20i to 73i cm⁻¹, VASP's lay within 9 cm⁻¹ of it."}, "notes": ["The values leave out spin–orbit coupling.", "The remaining notes are on the crystal's structure and ground state.", "In a wide-gap oxide of Ti, V, Nb, Ta, Mo or W, the gap in r²SCAN is typically 0 to 15% below the measured edge of absorption, by our tests."], "caution": "Some of these results are doubtful; see the notes after them.", "values": {"conductivity_W_per_m_K": null}, "structure": {"cell": {"a": 7.226, "b": 7.263, "c": 10.255}, "sites": [["Y", "4a", 0, 0, 0], ["Y", "4c", 0.25, 0.25, 0.25], ["Ti", "4b", 0, 0, 0.5], ["Sn", "4d", 0.25, 0.25, 0.75], ["O", "4e", 0, 0.25, 0.1265], ["O", "4e", 0, 0.25, 0.4303], ["O", "4e", 0, 0.25, 0.8435], ["O", "16j", 0.2039, 0.0354, 0.6246]], "relaxed_in": "r²SCAN", "starting_structure": "a calculated one from the Materials Project"}, "ground_state": {"method": "r²SCAN", "program": "our DFT code", "energy_above_hull_meV_per_atom": 10, "magnetic_order": "none"}, "notes_on_the_results": {"notes": ["No conductivity was calculated, since the Boltzmann equation needs every phonon to be real.", "There are imaginary modes at 5 of the 5 wavevectors that were calculated. The lowest calculated mode is 86i cm⁻¹ at Γ. It has 89% of its kinetic energy on Ti, and moves the atoms mostly along b. Ti moves furthest. So the crystal would distort at 0 K, unless zero-point motion prevents it. Heat can make such a structure stable, which harmonic phonons can't show."]}, "run_times": {"this_property": ["Our DFT code, r²SCAN single point (22 atoms, 4×4×4 k-mesh): 19 s on 4 vCPUs (AMD EPYC).", "Our DFT code, r²SCAN single point, 93 runs: from 10 s (22 atoms, 4×4×4 k-mesh) to 31 s (44 atoms, 32 k-points) on 16 vCPUs (AMD EPYC), summing to 29 min.", "Our DFT code, r²SCAN DFPT permittivity and Born charges with their ground state (22 atoms, 48 k-points, further k-points of its own for the field's response): 25 s on 16 vCPUs (AMD EPYC).", "phonopy, phonon spectrum and thermal properties from given force constants (22 atoms): 8 s on 4 vCPUs (AMD EPYC).", "phonopy, phonon density of states from given force constants (22 atoms): 5 s on 4 vCPUs (AMD EPYC).", "Together these used 7.9 vCPU-hours."]}}